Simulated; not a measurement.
{"formula": "La3Cu2Ga", "space_group": "Cmmm", "property": "relaxed structure and formation energy", "method": {"name": "r²SCAN", "program": "dft", "known_error": "On alloys and other crystals with few anions or none in our tests, it missed measured formation enthalpies by 0.05 eV per atom and volumes by 1.5% on average. Its competing phases and elements may have used any of our builds. Put on one zero, their energies agreed within 0.13 meV per atom in nine of ten, but about one magnetic run in fifty ended in another state."}, "notes": ["A learned potential took the relaxation's first steps, and DFT finished it. No distortion of lower symmetry was looked for, except any that an order of spins or orbitals brings, so the crystal may be unstable against one.", "The hull is built from a list of measured and predicted phases of these elements, in the same method. Most of those were relaxed by a learned potential and then loosely by DFT, which in a few left the potential's cell as it was.", "In our tests the cohesive energies of 22 transition metals missed by 0.4 eV per atom on average, and a compound carries its elements' errors in proportion.", "The states at the Fermi level are averaged over about 0.1 eV.", "A label such as La1 counts that element's sites, in the structure's order.", "The formation energy is relative to double hcp La, fcc Cu and α-Ga.", "Our list of phases has no other structure of this formula, so none was compared."], "values": {"formation_energy_eV_per_atom": -0.272, "energy_above_hull_meV_per_atom": 77, "cohesive_energy_eV_per_atom": 4.01, "band_gap_eV": 0.0, "states_at_fermi_level_per_eV_per_atom": 0.85, "unenhanced_sommerfeld_coefficient_mJ_per_K2_per_mol_of_atoms": 2.01, "density_g_per_cm3": 6.76, "volume_Å3_per_atom": 25.12, "magnetic_order": "none", "dimensions_of_bonding": 3, "is_polar": false, "nearest_neighbours_Å": {"La–Cu": 3.1, "La–Ga": 3.2}, "neighbours": {"La1": "4 Cu at 3.10 Å, 4 Ga at 3.20 Å and 6 La (2 at 3.70 and 4 at 3.74 Å)", "La2": "6 Cu (4 at 3.21 and 2 at 3.22 Å), 2 Ga at 3.25 Å and 6 La (2 at 3.58, 2 at 3.70 and 2 at 3.74 Å)", "Cu": "8 La (2 at 3.10, 4 at 3.21 and 2 at 3.22 Å)", "Ga": "8 La (4 at 3.20 and 4 at 3.25 Å)"}, "shortest_distances_of_other_pairs_Å": {"Cu–Ga": 3.61, "Cu–Cu": 3.7, "Ga–Ga": 3.7}, "lowest_mixture_of_other_formulas": [{"formula": "La5Ga3", "space_group": "P4/ncc", "share_of_atoms": 0.444, "formation_energy_eV_per_atom": -0.557, "structure_is_from": "the Materials Project"}, {"formula": "LaCu2", "space_group": "P6/mmm", "share_of_atoms": 0.333, "formation_energy_eV_per_atom": -0.195, "structure_is_from": "the Materials Project"}, {"formula": "LaCu", "space_group": "Pnma", "share_of_atoms": 0.222, "formation_energy_eV_per_atom": -0.162, "structure_is_from": "the Materials Project"}], "energy_above_that_mixture_meV_per_atom": 77}, "structure": {"cell": {"a": 5.226, "b": 15.581, "c": 3.702}, "sites": [["La", "2a", 0, 0, 0], ["La", "4i", 0, 0.3287, 0], ["Cu", "4j", 0, 0.1598, 0.5], ["Ga", "2c", 0.5, 0, 0.5]], "relaxed_in": "r²SCAN", "before_relaxation": {"source": "a calculated one from the Alexandria database", "space_group": "Cmmm", "cell": {"a": 5.226, "b": 15.611, "c": 3.718}, "sites": [["La", "2a", 0, 0, 0], ["La", "4i", 0, 0.3294, 0], ["Cu", "4j", 0, 0.1592, 0.5], ["Ga", "2c", 0.5, 0, 0.5]]}}, "notes_on_the_results": {"notes": ["No lower state came from starting with parallel or opposed spins."]}, "run_times": {"relaxation_and_ground_state": ["The learned potential PET-MAD, first guess at the structure, which DFT may not use (6 atoms): 17 s on 4 vCPUs (AMD EPYC).", "r²SCAN single point, 17 runs: from 8 s (6 atoms, 240 k-points, light settings) to 36 s (12 atoms, 120 k-points, spin-polarised, light settings) on 4 vCPUs (AMD EPYC), summing to 5.7 min.", "r²SCAN single point (12 atoms, 144 k-points, spin-polarised, light settings): 18 s on 16 vCPUs (AMD EPYC).", "r²SCAN relaxation (6 atoms, 280 k-points, 5 steps): 22 s on 4 vCPUs (AMD EPYC).", "r²SCAN single point with band energies (6 atoms, 288 k-points, bands at 236 k-points): 11 s on 16 vCPUs (AMD EPYC).", "Together these used 33 vCPU-minutes."]}}